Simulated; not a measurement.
{"formula": "C5H12ClNO", "space_group": "P2_1/c", "property": "band gap", "method": {"name": "HSE06, without phonons or spin–orbit coupling, but for the values that name the coupling", "program": "dft", "known_error": "In our tests on crystals of molecules or rare-gas atoms, HSE06's gap was 2 to 4.6 eV narrower than our G₀W₀'s and 3.8 narrower than one measured band gap, though 0.3 above one edge of absorption."}, "notes": ["Coordinates of k are in the reciprocal axes of the conventional cell."], "values": {"band_gap_eV": 7.38, "gap_type": "indirect", "valence_top_at": "zone-boundary point k = (0.5, 0.5, −0.5)", "conduction_bottom_at": "zone-boundary point k = (0.5, 0, 0)", "least_direct_gap_eV": 7.51, "least_direct_gap_at": "zone-boundary point k = (0.5, 0, 0)", "band_gap_with_spin_orbit_eV": 7.37}, "structure": {"cell": {"a": 9.884, "b": 8.677, "c": 7.524, "beta": 96.67}, "sites": [["C", "4e", 0.0586, 0.0488, 0.2771], ["C", "4e", 0.1444, 0.6009, 0.7905], ["C", "4e", 0.1488, 0.168, 0.3836], ["C", "4e", 0.29, 0.1249, 0.337], ["C", "4e", 0.2903, 0.5494, 0.8582], ["H", "4e", 0.0408, 0.5348, 0.1756], ["H", "4e", 0.0394, 0.085, 0.1372], ["H", "4e", 0.108, 0.6841, 0.8827], ["H", "4e", 0.1226, 0.2126, 0.8499], ["H", "4e", 0.1416, 0.6585, 0.661], ["H", "4e", 0.1473, 0.1524, 0.528], ["H", "4e", 0.2964, 0.1539, 0.1959], ["H", "4e", 0.3165, 0.5764, 0.9999], ["H", "4e", 0.3783, 0.5984, 0.625], ["H", "4e", 0.3883, 0.7438, 0.7764], ["H", "4e", 0.391, 0.1973, 0.9338], ["H", "4e", 0.4911, 0.5925, 0.8096], ["O", "4e", 0.402, 0.1908, 0.4459], ["N", "4e", 0.3942, 0.6253, 0.7605], ["Cl", "4e", 0.3253, 0.5332, 0.3536]], "relaxed_in": "r²SCAN+rVV10", "starting_structure": "a measured one from the Crystallography Open Database"}, "ground_state": {"method": "r²SCAN+rVV10", "program": "dft", "energy_above_hull_meV_per_atom": 95, "band_gap_eV": 6.35, "magnetic_order": "none"}, "notes_on_the_results": {"notes": ["The gap with spin–orbit coupling is HSE06's, less the 0.01 eV that the coupling takes from the gap in r²SCAN on this structure."]}, "run_times": {"this_property": ["HSE06 single point with band energies (80 atoms, 12 k-points, bands at 6 k-points): 46 s on 16 vCPUs (Intel Xeon).", "r²SCAN single point, 2 runs (80 atoms): 7 s (3×3×3 k-mesh) and 26 s (60 k-points) on 16 vCPUs.", "r²SCAN single point with band energies, 2 runs (80 atoms, 3×3×3 k-mesh): 38 s (bands at 36 k-points) and 74 s (bands at 69 k-points) on 16 vCPUs (Intel Xeon).", "r²SCAN+SOC single point with band energies (80 atoms, 3×3×3 k-mesh, with a search for the band edges over many further k-points): 18 s on 16 vCPUs (AMD EPYC).", "Together these used 56 vCPU-minutes.", "Of these, the runs added for a study of the band edges with spin–orbit coupling (methods run: r²SCAN, r²SCAN+SOC) used 43 vCPU-minutes.", "A calculation may also rest on runs that weren't added for it."]}}